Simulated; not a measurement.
{"formula": "PbCu2MnCl6", "space_group": "R-3", "property": "refractive index and optical absorption", "method": {"name": "r²SCAN+U by independent particles, moved to HSE06's gap, without excitons, local fields, phonons or spin–orbit coupling", "program": "dft", "known_error": "We have no test on magnets, and in our tests on 54 other crystals with direct gaps over 1.2 eV, it missed the refractive index measured below the gap by 3% on average."}, "notes": ["In a magnet one shift for all transitions is crude, and those within an ion's own shell, which colour many such crystals, are missing. If p, d or f levels of Pb form a band edge, spin–orbit coupling mixes them, which can brighten a weak or forbidden transition, though not one that parity forbids, and can shrink the spread between polarisations.", "Spin–orbit coupling, which is left out, narrows the band gap by an estimated 0.59 eV, and may move the onsets by as much. A solar cell's efficiency could be far from this one.", "The onsets share the error of HSE06's gap. In our tests on 44 magnetic insulators of 3d metals, HSE06 missed the measured gap, mostly an edge of absorption, by 0.7 eV on average, and was usually too wide.", "The remaining notes are on the crystal's structure and ground state.", "r²SCAN binds monovalent Cu in halides too weakly against divalent Cu and the metal, by 0.3 to 0.5 eV for each Cu atom in our tests against measurement. So it makes the real CuCl, CuBr and CuI unstable, and halides with less Cu too stable.", "In our tests on five chlorides and bromides, the gap in r²SCAN with a U was up to 1.5 eV too narrow.", "With spin–orbit coupling a gap in r²SCAN+U is usually too narrow, so it needn't be nearer the real one than the gap without.", "r²SCAN+U can choose the wrong magnetic order, or give one to a crystal that really has none."], "values": {"refractive_index_at_long_wavelengths": 1.94, "electronic_permittivity": 3.78, "refractive_index_at_589_nm": 2.0, "refractive_index_at_589_nm_by_polarisation": {"across c": 2.04, "along c": 1.93}, "birefringence_at_long_wavelengths": 0.094, "birefringence_at_589_nm": 0.109, "abbe_number": 21, "onset_of_direct_absorption_at_1_per_μm_eV": 3.83, "onset_above_band_gap_eV": 0.12, "onset_of_direct_absorption_at_10_per_μm_eV": 4.04, "direct_absorption_at_589_nm_per_μm": 0, "efficiency_of_an_ideal_solar_cell_0.5_μm_thick_by_direct_absorption_percent": 0.2}, "structure": {"cell": {"a": 6.661, "c": 18.955}, "sites": [["Pb", "3a", 0, 0, 0], ["Cu", "6c", 0, 0, 0.2413], ["Mn", "3b", 0, 0, 0.5], ["Cl", "18f", 0.0144, 0.3188, 0.4222]], "relaxed_in": "r²SCAN+U (U = 1.7 eV on Mn)", "starting_structure": "a calculated one from the Alexandria database"}, "ground_state": {"method": "r²SCAN+U", "program": "dft", "energy_above_hull_meV_per_atom": 50, "magnetic_order": "antiferromagnetic"}, "notes_on_the_results": {"notes": ["Every transition is moved up by 1.21 eV, which makes the least direct gap 3.71 eV, as in HSE06. That is also its band gap.", "The transition across r²SCAN+U's least direct gap is forbidden or nearly so: its Kane energy 2|p|²/m is under 0.01 eV. The first transition at that point whose mean Kane energy is 1 eV or more lies 0.11 eV higher.", "Some polarisation reaches 1 per μm at 3.81 eV, and at 3.95 eV all of them do, a spread of 0.14 eV. By axis, it is first reached at 3.81 eV across c and 3.95 eV along c.", "Up to 11 eV, the mean ε₂, smoothed by 0.1 eV, has peaks of 2.5 at 4.7 eV and 4.9 at 7.9 eV."]}, "run_times": {"this_property": ["HSE06 single point with band energies (20 atoms, 18 k-points, bands at 8 k-points, spin-polarised): 2.5 min on 16 vCPUs (Intel Xeon).", "r²SCAN+U single point with independent-particle optics (20 atoms, 100 k-points, 208 bands, k·p interpolation between the k-points, spin-polarised): 3.2 min on 16 vCPUs (Intel Xeon).", "r²SCAN+U single point with independent-particle optics (20 atoms, 100 k-points, 1 k-point for the optics, 50 empty bands, spin-polarised): 77 s on 16 vCPUs (Intel Xeon).", "Together these used 1.9 vCPU-hours."]}}